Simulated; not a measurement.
{"formula": "Na2AgCeBr6", "space_group": "C2", "property": "magnetic ordering temperature, exchange couplings and magnons", "method": {"name": "r²SCAN+U (U = 1 eV on Ce) fit to collinear orders' energies, with a classical Monte Carlo", "program": "The DFT code and UppASD 6.0.2", "known_error": "Our tests had too few crystals with such spins to give its error."}, "notes": ["These values belong to the calculated collinear order, which may well not be the real one, and another order would have others.", "The couplings are from the energies of collinear orders, with the relaxed crystal held. 16 runs were made, in cells of up to 40 atoms. The k-meshes have 8 to 18 points.", "The remaining notes are on the crystal's structure and ground state.", "In our tests on UO₂, CeO₂ and CeF₃, the gap in r²SCAN+U was about 1 to 3 eV too narrow (against the measured gaps in Chen and Kaltsoyannis, J. Phys. Chem. C 126, 11426, 2022; Lukens et al., Chemical Science, 2023; and Itoh et al., Journal of Luminescence, 2009).", "r²SCAN+U can choose the wrong magnetic order, or give one to a crystal that really has none."], "caution": "The crystal's structure or ground state is in some doubt; see the notes after the results.", "values": {"curie_temperature_K": null}, "structure": {"cell": {"a": 7.485, "b": 12.823, "c": 6.969, "beta": 110.56}, "sites": [["Na", "2a", 0, 0, 0], ["Na", "2a", 0, 0.3332, 0], ["Ag", "2b", 0, 0.8311, 0.5], ["Ce", "2a", 0, 0.662, 0], ["Br", "4c", 0.2332, 0.8294, 0.2542], ["Br", "4c", 0.25, 0.4974, 0.2442], ["Br", "4c", 0.2531, 0.1704, 0.2447]], "relaxed_in": "r²SCAN+U (U = 1 eV on Ce)", "starting_structure": "a calculated one, made by putting other elements into a structure from the Materials Project or the Crystallography Open Database and relaxing it with the learned potential PET-OMat"}, "ground_state": {"method": "r²SCAN+U", "program": "dft", "energy_above_hull_meV_per_atom": 25, "magnetic_order": "ferromagnetic", "kind_of_order_is_decided_in_this_method": false}, "notes_on_the_results": {"notes": ["Because of the f moments of Ce, none of the figures below is given as a value.", "They are fitted to E = −Σ J e·e over pairs of unit vectors, so a positive J favours parallel spins. There are 5 couplings, out to 9.2 Å, which take in those of longer bonds. Of the couplings, 1 is too small to tell from none, and taken as none. The fit misses the energies by 0.00 meV per spin, where those energies span 0.01 meV per spin. The spins are Ce 1.0 μB, by the orders' net moments. Spin–orbit coupling is left out, and the functional describes the f moments of Ce badly, so what follows may be far from the truth.", "No coupling reaches 0.01 meV, so its spins are as good as free, and there are no values.", "The remaining notes are on the crystal's structure and ground state.", "The magnetic order is undecided, since the lowest states are too close to rank with confidence."]}, "run_times": {"this_property": ["r²SCAN+U single point, 6 runs (20 atoms, spin-polarised): from 1.9 min to 5.4 min (both of those: 18 k-points) on 4 vCPUs (Intel Xeon), summing to 20 min.", "r²SCAN+U single point, 10 runs (spin-polarised): from 41 s (20 atoms, 18 k-points) to 4.7 min (40 atoms, 9 k-points) on 16 vCPUs (Intel Xeon), summing to 19 min.", "Together these used 6.3 vCPU-hours."]}}